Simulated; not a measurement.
{"material": "Hf0.5Zr0.5O2 with N on 3.12% of the anion sites and compensating vacancies on 1.56% of the O sites, as a (001) film at -2% biaxial strain", "series": ["Hf0.5Zr0.5O2 with 2 N on anion sites and 1 anion vacancy, in a cell of 32 formula units, as a (001) film: the strain changes", "Fluorite oxides with 2 N on anion sites and 1 anion vacancy, in a cell of 32 formula units, as a (001) film at -2% strain: the host changes"], "method": "Plane-wave PAW DFT in our DFT code, with static nuclei, in a neutral periodic cell of 32 formula units, Hf16Zr16O61N2. Structures were searched with the learned potential PET-MAD, which also proposed the steps, and relaxed on r²SCAN+rVV10's forces at the k-point (¼, ¼, ¼). Values in r²SCAN, PBEsol and LDA are each relaxed again in that functional, on its own lattice, and HSE06's are single points on the r²SCAN+rVV10 structures. Energies, gaps and charges are taken on four k-points that include Γ, after a search for lower electronic states, which also tries spin in the main method, and in the others if the gap is narrow. A gap is between the last filled and the first empty level there, a defect's included. The smooth cutoff is centred at 570 eV, or 510 eV in HSE06. The film is a bulk cell with no surfaces, whose plane is held at this strain from the same composition's stress-free polar phase (positive is tensile). It can stretch and shear out of that plane. The polar phase's long axis is a, its polar and spacer layers alternate along b, and its polar axis is c. Space groups are those of the pure oxides. Each phase was tested for a plateau by relaxing its atoms further, towards 0.001 eV/Å, and then its cell if they moved, and any fall of over 0.5 meV per formula unit was kept. The cations are in one fixed quasi-random arrangement. Coordinations are Hoppe's effective ones, with their weighted bond lengths. PET-MAD tried each compensating vacancy or guest anion on each site in turn, separately in each stress-free phase. The search for the tetragonal phase leans against forms in which Hf and Zr lose their eighth bond, and of two searches for a sevenfold phase, one that keeps it whole is preferred to one that half collapses. Each rival phase is clamped to the same plane, in the lowest of the orientations that fit it best. The polar phase has the film's named orientation, and is listed again in its own lowest one, which is the fair match for its rivals. Lattices are in the first one's axes. The orientations that are tried follow the pure phase's shape and symmetry, so with dopants or vacancies an untried one can lie lower. The other methods keep the main one's orientations, which needn't be their lowest, as the functionals differ in how far they favour a denser one. A phase that wasn't found may last in an orientation that fits less well. Two cells' levels are lined up by the mean electrostatic potential at their O atoms. There is no vibrational, surface or interface energy.", "known_errors": ["The checks against measurements give mean differences, for r²SCAN+rVV10 unless another method is named. Our marks were set beforehand. A value's is in brackets, and changes between compositions or stresses have to be within 50% of their size, with 80% going the right way.", "The polar phase's lattice constants, against measured ones of HfO2 with Ce, Y or Zr and of ZrO2: 0.6% off on 16 values (mark 1%). This met our marks.", "The HSE06 gap, against a film of Hf0.5Zr0.5O2: 6% too high on 1 value (mark 10%). This met our marks.", "The tetragonal phase's energy over the monoclinic's at 0 K, against the heats of that change in hot HfO2 and ZrO2: 28% too high on 2 values (mark 30%); the change is 98% off. This missed our marks.", "Whether the dopants with which one lab found a high remanent polarisation (Y, La, Sr, Ba, Nd, Sm and Er) favour polar over monoclinic HfO2, at 6.25%, more than those with a low one (Al, Ga, In, Mg, Co and Ni): 42 of 42 pairs go the right way. This met our marks. The order within either group wasn't tested.", "Which way HfO2's phases move with more Y, Sr, Ba, Mg or Ce, against experiment: 5 of 6 go the right way. This met our marks. The wrong one is Mg's.", "Other dopants weren't checked, nor the effects of vacancies or strain.", "VASP's r²SCAN+rVV10 differs by 6% on 23 energies (of 36 meV per formula unit on average).", "In undoped crystals, on 33 energies (of 47 meV per formula unit on average), the differences from the RPA are 6% for r²SCAN+rVV10, 33% for r²SCAN, 13% for PBEsol, 35% for LDA and 50% for HSE06.", "A doped cell's stress-free phases are searched twice, the second time harder. So a lower form may remain.", "Another quasi-random arrangement of the dopants changed 84 energies between phases by 24% on average, and 28 meV per formula unit at most."], "energy_over_the_polar_phase_meV_per_formula_unit": {"monoclinic (P2₁/c)": {"r²SCAN+rVV10": -37.1, "r²SCAN": -52.6, "PBEsol": -50.6, "LDA": -38.8, "HSE06": -58.5, "methods_agree_on_the_sign": "yes"}, "antipolar orthorhombic (Pbca)": {"r²SCAN+rVV10": -45.3, "r²SCAN": -41.1, "PBEsol": -41.6, "LDA": -44.8, "HSE06": -42.3, "methods_agree_on_the_sign": "yes"}, "tetragonal (P4₂/nmc)": {"r²SCAN+rVV10": 20.6, "r²SCAN": 24.7, "PBEsol": 19.3, "LDA": 3.1, "HSE06": 22.7, "methods_agree_on_the_sign": "yes"}, "best-oriented polar": {"r²SCAN+rVV10": -26.7, "r²SCAN": -25.6, "PBEsol": -25.6, "LDA": -27.0, "HSE06": -29.1, "methods_agree_on_the_sign": "yes"}}, "lowest_of_these": {"r²SCAN+rVV10": "antipolar", "r²SCAN": "monoclinic", "PBEsol": "monoclinic", "LDA": "antipolar", "HSE06": "monoclinic"}, "changes": {"from": "Hf0.5Zr0.5O2 with N on 3.12% of the anion sites and compensating vacancies on 1.56% of the O sites, as a (001) film at 0% biaxial strain", "the monoclinic (P2₁/c) phase's energy over that of the polar phase in the film's named orientation, in meV per formula unit": {"r²SCAN+rVV10": 5.4, "r²SCAN": 4.1, "PBEsol": 6.5, "LDA": 7.9, "HSE06": 5.5, "methods_agree_on_the_sign": "yes"}, "the antipolar orthorhombic (Pbca) phase's energy over that of the polar phase in the film's named orientation, in meV per formula unit": {"r²SCAN+rVV10": -33.5, "r²SCAN": -32.3, "PBEsol": -32.0, "LDA": -33.4, "HSE06": -35.4, "methods_agree_on_the_sign": "yes"}, "the tetragonal (P4₂/nmc) phase's energy over that of the polar phase in the film's named orientation, in meV per formula unit": {"r²SCAN+rVV10": -14.4, "r²SCAN": -11.5, "PBEsol": -16.2, "LDA": -25.2, "HSE06": -14.7, "methods_agree_on_the_sign": "yes"}, "the best-oriented polar phase's energy over that of the polar phase in the film's named orientation, in meV per formula unit": {"r²SCAN+rVV10": -26.7, "r²SCAN": -25.6, "PBEsol": -25.6, "LDA": -27.0, "HSE06": -29.1, "methods_agree_on_the_sign": "yes"}, "the polar phase's gap, in eV": {"r²SCAN+rVV10": 0.09, "r²SCAN": 0.09, "PBEsol": 0.05, "LDA": 0.04, "HSE06": 0.11, "methods_agree_on_the_sign": "yes"}, "the polar phase's last filled and first empty levels, in eV": {"HSE06": [-0.05, 0.06]}}, "phases": {"polar orthorhombic (Pca2₁)": {"search": "PET-MAD relaxed 17 starts, of which 17 kept this phase, and r²SCAN+rVV10 refined 1.", "r²SCAN+rVV10": {"a_b_c_A": [5.143, 4.941, 5.15], "angles_deg": [90.0, 89.8, 90.0], "volume_per_cation_site_A3": 32.71, "by_element": {"Hf": {"coordination": 6.7, "bond_A": 2.118, "bader_charge_e": 2.71}, "Zr": {"coordination": 6.7, "bond_A": 2.127, "bader_charge_e": 2.67}, "O": {"coordination": 3.4, "bond_A": 2.121, "bader_charge_e": -1.35}, "N": {"coordination": 3.9, "bond_A": 2.116, "bader_charge_e": -1.71}}, "mean_anion_shifts_from_fluorite_A": {"tetragonal_along_a": 0.328, "polar_along_c": 0.287, "antipolar_along_c": 0.283}, "mean_stress_in_the_plane_GPa": -10.1, "rms_shift_from_the_pure_phase_A": 0.08}, "r²SCAN": {"a_b_c_A": [5.157, 4.952, 5.162], "angles_deg": [90.0, 89.8, 90.0]}, "PBEsol": {"a_b_c_A": [5.134, 4.935, 5.144], "angles_deg": [90.0, 89.8, 90.0]}, "LDA": {"a_b_c_A": [5.09, 4.899, 5.105], "angles_deg": [90.0, 89.8, 90.0]}, "gap_eV": {"r²SCAN+rVV10": 3.77, "r²SCAN": 3.82, "PBEsol": 3.35, "LDA": 3.32, "HSE06": 4.76}, "lowest_sites_found": [{"what": "N", "bonded_sites": ["Hf", "Zr", "Zr", "Zr"], "nearest_vacancy_A": 4.2}, {"what": "N", "bonded_sites": ["Hf", "Hf", "Hf", "Zr"], "nearest_vacancy_A": 2.5}, {"what": "anion vacancy", "bonded_sites": ["Hf", "Zr", "Zr"]}]}, "monoclinic (P2₁/c)": {"search": "PET-MAD relaxed 20 starts, of which 20 kept this phase, and r²SCAN+rVV10 refined 2.", "r²SCAN+rVV10": {"a_b_c_A": [5.143, 4.941, 5.366], "angles_deg": [98.1, 90.1, 90.0], "volume_per_cation_site_A3": 33.75, "by_element": {"Hf": {"coordination": 6.5, "bond_A": 2.106, "bader_charge_e": 2.69}, "Zr": {"coordination": 6.6, "bond_A": 2.123, "bader_charge_e": 2.66}, "O": {"coordination": 3.4, "bond_A": 2.114, "bader_charge_e": -1.35}, "N": {"coordination": 3.8, "bond_A": 2.118, "bader_charge_e": -1.73}}, "mean_stress_in_the_plane_GPa": -10.0}, "r²SCAN": {"a_b_c_A": [5.157, 4.952, 5.392], "angles_deg": [98.2, 90.1, 90.0]}, "PBEsol": {"a_b_c_A": [5.134, 4.935, 5.371], "angles_deg": [98.4, 90.1, 90.0]}, "LDA": {"a_b_c_A": [5.09, 4.899, 5.323], "angles_deg": [98.4, 90.1, 90.0]}, "gap_eV": {"r²SCAN+rVV10": 3.92, "r²SCAN": 3.98, "PBEsol": 3.5, "LDA": 3.46, "HSE06": 4.9}, "last_filled_and_first_empty_levels'_shifts_from_the_polar_phase_eV": {"HSE06": [0.04, 0.19]}, "lowest_sites_found": [{"what": "N", "bonded_sites": ["Hf", "Hf", "Hf", "Zr"], "nearest_vacancy_A": 2.5}, {"what": "anion vacancy", "bonded_sites": ["Hf", "Hf", "Zr"]}, {"what": "N", "bonded_sites": ["Hf", "Hf", "Zr", "Zr"], "nearest_vacancy_A": 3.9}]}, "antipolar orthorhombic (Pbca)": {"search": "PET-MAD relaxed 17 starts, of which 17 kept this phase, and r²SCAN+rVV10 refined 1.", "r²SCAN+rVV10": {"a_b_c_A": [5.143, 4.941, 5.252], "angles_deg": [89.7, 90.2, 90.0], "volume_per_cation_site_A3": 33.36, "by_element": {"Hf": {"coordination": 6.7, "bond_A": 2.132, "bader_charge_e": 2.71}, "Zr": {"coordination": 6.7, "bond_A": 2.147, "bader_charge_e": 2.68}, "O": {"coordination": 3.4, "bond_A": 2.138, "bader_charge_e": -1.36}, "N": {"coordination": 3.8, "bond_A": 2.124, "bader_charge_e": -1.71}}, "mean_stress_in_the_plane_GPa": -0.5}, "r²SCAN": {"a_b_c_A": [5.157, 4.952, 5.262], "angles_deg": [89.7, 90.2, 90.0]}, "PBEsol": {"a_b_c_A": [5.134, 4.935, 5.244], "angles_deg": [89.7, 90.3, 90.0]}, "LDA": {"a_b_c_A": [5.09, 4.899, 5.204], "angles_deg": [89.7, 90.3, 90.0]}, "gap_eV": {"r²SCAN+rVV10": 3.67, "r²SCAN": 3.74, "PBEsol": 3.27, "LDA": 3.23, "HSE06": 4.65}, "last_filled_and_first_empty_levels'_shifts_from_the_polar_phase_eV": {"HSE06": [0.09, -0.01]}, "lowest_sites_found": [{"what": "N", "bonded_sites": ["Hf", "Hf", "Zr", "Zr"], "nearest_vacancy_A": 2.5}, {"what": "anion vacancy", "bonded_sites": ["Hf", "Hf", "Zr"]}, {"what": "N", "bonded_sites": ["Hf", "Hf", "Zr", "Zr"], "nearest_vacancy_A": 4.1}]}, "tetragonal (P4₂/nmc)": {"search": "PET-MAD relaxed 18 starts, of which 18 kept this phase, and r²SCAN+rVV10 refined 3.", "r²SCAN+rVV10": {"a_b_c_A": [5.143, 4.941, 5.129], "angles_deg": [88.7, 90.1, 90.0], "volume_per_cation_site_A3": 32.57, "by_element": {"Hf": {"coordination": 6.7, "bond_A": 2.123, "bader_charge_e": 2.72}, "Zr": {"coordination": 6.8, "bond_A": 2.149, "bader_charge_e": 2.68}, "O": {"coordination": 3.4, "bond_A": 2.136, "bader_charge_e": -1.36}, "N": {"coordination": 3.9, "bond_A": 2.146, "bader_charge_e": -1.76}}, "mean_stress_in_the_plane_GPa": -8.1, "rms_shift_from_the_pure_phase_A": 0.19, "share_of_Hf_and_Zr_with_eight_bonds_of_those_that_vacancies_allow": 0.79}, "r²SCAN": {"a_b_c_A": [5.157, 4.952, 5.152], "angles_deg": [88.5, 90.1, 90.0]}, "PBEsol": {"a_b_c_A": [5.134, 4.935, 5.131], "angles_deg": [88.4, 90.1, 90.0]}, "LDA": {"a_b_c_A": [5.09, 4.899, 5.059], "angles_deg": [89.6, 90.2, 90.0]}, "gap_eV": {"r²SCAN+rVV10": 4.07, "r²SCAN": 4.06, "PBEsol": 3.57, "LDA": 3.47, "HSE06": 5.1}, "last_filled_and_first_empty_levels'_shifts_from_the_polar_phase_eV": {"HSE06": [0.31, 0.65]}, "lowest_sites_found": [{"what": "N", "bonded_sites": ["Hf", "Hf", "Zr", "Zr"], "nearest_vacancy_A": 2.5}, {"what": "anion vacancy", "bonded_sites": ["Hf", "Hf", "Hf", "Zr"]}, {"what": "N", "bonded_sites": ["Hf", "Hf", "Zr", "Zr"], "nearest_vacancy_A": 2.6}]}, "best-oriented polar": {"search": "PET-MAD relaxed 18 starts, of which 18 kept this phase, and r²SCAN+rVV10 refined 1.", "r²SCAN+rVV10": {"a_b_c_A": [5.143, 4.941, 5.272], "angles_deg": [89.7, 89.7, 90.0], "volume_per_cation_site_A3": 33.48, "by_element": {"Hf": {"coordination": 6.7, "bond_A": 2.131, "bader_charge_e": 2.72}, "Zr": {"coordination": 6.6, "bond_A": 2.141, "bader_charge_e": 2.67}, "O": {"coordination": 3.4, "bond_A": 2.135, "bader_charge_e": -1.36}, "N": {"coordination": 3.8, "bond_A": 2.13, "bader_charge_e": -1.71}}, "mean_stress_in_the_plane_GPa": -1.4}, "r²SCAN": {"a_b_c_A": [5.157, 4.952, 5.286], "angles_deg": [89.7, 89.7, 90.0]}, "PBEsol": {"a_b_c_A": [5.134, 4.935, 5.263], "angles_deg": [89.7, 89.7, 90.0]}, "LDA": {"a_b_c_A": [5.09, 4.899, 5.219], "angles_deg": [89.7, 89.7, 90.0]}, "gap_eV": {"r²SCAN+rVV10": 3.75, "r²SCAN": 3.8, "PBEsol": 3.36, "LDA": 3.33, "HSE06": 4.73}, "last_filled_and_first_empty_levels'_shifts_from_the_polar_phase_eV": {"HSE06": [-0.02, -0.05]}}, "non-polar orthorhombic (Pbcn)": {"not_found": "It wasn't found without stress, so it wasn't tried as a film."}}, "r²SCAN+rVV10_structure_of_the_polar_phase": {"cell_A": [[10.285, 0.0, 0.0], [0.0, 9.881, 0.0], [0.042, 0.005, 10.3]], "fractional_positions": {"Hf": "0.0192 0.0104 0.0010; 0.0170 0.0104 0.4993; 0.9875 0.2440 0.7509; 0.0153 0.5104 0.4997; 0.9832 0.7400 0.2501; 0.2651 0.2430 0.5004; 0.2688 0.7406 0.4982; 0.4816 0.2432 0.2462; 0.4875 0.2327 0.7463; 0.5149 0.5084 0.0006; 0.5164 0.5079 0.4997; 0.4842 0.7405 0.2494; 0.7487 0.0171 0.7582; 0.7672 0.2441 0.0026; 0.7611 0.2348 0.5084; 0.7656 0.7405 0.9997", "Zr": "0.9827 0.2422 0.2537; 0.0152 0.5103 0.0003; 0.9814 0.7404 0.7493; 0.2327 0.0085 0.2480; 0.2341 0.0093 0.7468; 0.2681 0.2414 0.9969; 0.2338 0.5107 0.2503; 0.2346 0.5089 0.7484; 0.2665 0.7379 0.9990; 0.5171 0.0117 0.9995; 0.5114 0.0187 0.4858; 0.4750 0.7231 0.7621; 0.7350 0.0100 0.2493; 0.7330 0.5091 0.2514; 0.7327 0.5080 0.7503; 0.7637 0.7415 0.4980", "O": "0.1308 0.1472 0.1247; 0.1178 0.1473 0.3766; 0.1310 0.1486 0.6250; 0.1204 0.1469 0.8739; 0.0625 0.4138 0.1860; 0.1829 0.4139 0.4345; 0.0604 0.4151 0.6809; 0.1832 0.4112 0.9334; 0.1299 0.6475 0.1263; 0.1186 0.6497 0.3756; 0.1309 0.6512 0.6242; 0.1144 0.6475 0.8745; 0.0646 0.9107 0.1800; 0.1851 0.9131 0.4334; 0.0662 0.9105 0.6793; 0.1830 0.9110 0.9285; 0.3808 0.1036 0.1233; 0.3658 0.1094 0.3699; 0.3774 0.1036 0.6188; 0.3723 0.1014 0.8699; 0.3135 0.3386 0.1813; 0.4330 0.3394 0.4301; 0.3154 0.3345 0.6832; 0.4395 0.3327 0.9354; 0.3821 0.6036 0.1275; 0.3692 0.6044 0.3750; 0.3766 0.6001 0.6204; 0.3166 0.8381 0.1826; 0.4351 0.8387 0.4280; 0.3369 0.8479 0.6732; 0.4321 0.8432 0.9284; 0.6313 0.1487 0.1257; 0.6180 0.1525 0.3716; 0.6247 0.1501 0.8791; 0.5636 0.4141 0.1850; 0.6854 0.4104 0.4378; 0.5651 0.4081 0.6795; 0.6860 0.4136 0.9352; 0.6306 0.6483 0.1258; 0.6172 0.6446 0.3756; 0.6252 0.6507 0.6269; 0.6220 0.6451 0.8789; 0.5662 0.9122 0.1791; 0.6790 0.9093 0.4276; 0.6778 0.9061 0.9183; 0.8820 0.1038 0.1266; 0.8659 0.1030 0.3804; 0.8888 0.1052 0.6291; 0.8744 0.1082 0.8802; 0.8139 0.3384 0.1824; 0.9315 0.3378 0.4378; 0.8107 0.3315 0.6890; 0.9352 0.3401 0.9317; 0.8800 0.6053 0.1252; 0.8698 0.6038 0.3749; 0.8783 0.6034 0.6249; 0.8671 0.6056 0.8756; 0.8155 0.8390 0.1788; 0.9329 0.8406 0.4298; 0.8035 0.8409 0.6793; 0.9294 0.8443 0.9284", "N": "0.3694 0.5995 0.8748; 0.6262 0.1124 0.6302"}}, "notes_on_the_results": {"doubts": ["Of the Hf and Zr that could have eight bonds in the tetragonal cell, fewer keep them in r²SCAN (54%) than in r²SCAN+rVV10 (79%). So that cell has distorted there, and part of the difference between the functionals is one of structure."]}, "run_times": ["one phase's search with PET-MAD, and its r²SCAN+rVV10 relaxations in our DFT code, 10 runs (95 atoms): 649 to 4,500 s each on 8 vCPUs (AMD EPYC, Intel Xeon).", "tighter r²SCAN+rVV10 relaxations of the phases in our DFT code, 6 runs (95 atoms): 57 to 79 s each on 8 vCPUs (AMD EPYC, AMD EPYC 9755).", "one phase's r²SCAN+rVV10 relaxations in our DFT code as a clamped film, with starts and steps from PET-MAD, 5 runs (95 atoms): 202 to 473 s each on 8 vCPUs (AMD EPYC 9755, Intel Xeon).", "r²SCAN+rVV10 single points in our DFT code, with a search for lower electronic states and Bader charges (95 atoms): 2,564 s on 8 vCPUs (AMD EPYC 9755).", "the phases, bands and saddle relaxed again in r²SCAN, in our DFT code, with steps from PET-MAD (95 atoms): 1,868 s on 8 vCPUs (AMD EPYC 9755).", "tighter r²SCAN relaxations of the phases in our DFT code (95 atoms): 403 s on 8 vCPUs (AMD EPYC 9755).", "r²SCAN single points in our DFT code, with a search for lower electronic states (95 atoms): 1,038 s on 8 vCPUs (AMD EPYC 9755).", "the phases, bands and saddle relaxed again in PBEsol, in our DFT code, with steps from PET-MAD (95 atoms): 1,461 s on 8 vCPUs (AMD EPYC 9755).", "tighter PBEsol relaxations of the phases in our DFT code (95 atoms): 296 s on 8 vCPUs (AMD EPYC 9755).", "PBEsol single points in our DFT code, with a search for lower electronic states (95 atoms): 298 s on 8 vCPUs (AMD EPYC 9755).", "the phases, bands and saddle relaxed again in LDA, in our DFT code, with steps from PET-MAD (95 atoms): 1,875 s on 8 vCPUs (AMD EPYC 9755).", "tighter LDA relaxations of the phases in our DFT code (95 atoms): 259 s on 8 vCPUs (AMD EPYC 9755).", "LDA single points in our DFT code, with a search for lower electronic states (95 atoms): 202 s on 8 vCPUs (AMD EPYC 9755).", "HSE06 single points in our DFT code, with a search for lower electronic states (95 atoms): 73 s on one H100."]}